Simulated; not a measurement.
{"formula": "Cd4Al6O12Te", "space_group": "I-43m", "property": "Seebeck coefficient against doping and temperature", "of": {"carriers": "holes"}, "method": {"name": "Boltzmann equation at a constant relaxation time, on HSE06's bands with spin–orbit coupling, as our own script fitted them to its levels and r²SCAN's", "program": "The DFT code and BoltzTraP2 26.3.1", "known_error": "In our only tests with gaps over 1 eV in r²SCAN, on three oxides and TiCoSb, whose gaps reach 2.2 eV, it fell short of all 14 measured coefficients, typically by a third."}, "notes": ["BoltzTraP2 interpolated the bands from 26 k-points that symmetry leaves distinct, and misses further points near the edges by about 2 meV.", "Each mass is that of one parabolic band with as many holes and the same conductivity or Seebeck coefficient.", "While one sign of carrier conducts, the coefficient depends on how the relaxation time changes with energy, and not on its length. The second set of values has scattering in proportion to the density of states, which in doped crystals missed measurements by more, nearly always falling short, and sometimes had the wrong sign.", "Doping only moves the Fermi level in the static crystal's bands, which is crude at 10²¹ per cm³. Phonon drag and polarons are left out, and whether the crystal can be so doped or so heated isn't calculated.", "The remaining notes are on the crystal's structure and ground state.", "The gap in r²SCAN is typically 20 to 30% too narrow, by our tests.", "With spin–orbit coupling a gap in r²SCAN is usually too narrow, so it needn't be nearer the real one than the gap without."], "caution": "Some of these results are doubtful; see the notes after them.", "values": {"net_doping_per_cm3": [1e+18, 1e+19, 1e+20, 1e+21], "seebeck_coefficient_microvolt_per_K": {"300 K": [795, 597, 398, 196], "600 K": [807, 608, 410, 205], "900 K": [808, 610, 411, 206]}, "seebeck_coefficient_with_scattering_by_density_of_states_microvolt_per_K": {"300 K": [790, 592, 394, 197], "600 K": [816, 617, 418, 216], "900 K": [819, 621, 422, 218]}, "conductivity_over_relaxation_time_1e18_per_ohm_m_s": {"300 K": [0.0012, 0.012, 0.12, 1.1], "600 K": [0.00074, 0.0074, 0.074, 0.68], "900 K": [0.00053, 0.0053, 0.052, 0.49]}, "fermi_level_below_the_valence_band_top_eV": {"300 K": [-0.2, -0.14, -0.08, -0.02], "600 K": [-0.43, -0.31, -0.19, -0.07], "900 K": [-0.67, -0.49, -0.31, -0.13]}, "conductivity_mass_in_electron_masses": {"300 K": [23, 23, 23, 25], "600 K": [38, 38, 38, 41], "900 K": [54, 54, 54, 58]}, "seebeck_mass_in_electron_masses": {"300 K": [10, 10, 10, 9.3], "600 K": [5.7, 5.7, 5.6, 5.0], "900 K": [3.8, 3.8, 3.8, 3.4]}, "highest_power_factor_over_relaxation_time_1e10_W_per_m_K2_s": {"300 K": 4.4, "600 K": 2.9, "900 K": 2.1}, "doping_at_that_power_factor_per_cm3": {"300 K": 1e+21, "600 K": 1e+21, "900 K": 1e+21}, "seebeck_coefficient_at_that_power_factor_microvolt_per_K": {"300 K": 199, "600 K": 205, "900 K": 206}, "gap_of_these_bands_eV": 3.72}, "structure": {"cell": {"a": 8.977}, "sites": [["Cd", "8c", 0.1799, 0.1799, 0.1799], ["Al", "12d", 0.25, 0.5, 0], ["O", "24g", 0.1436, 0.1436, 0.4207], ["Te", "2a", 0, 0, 0]], "relaxed_in": "r²SCAN", "starting_structure": "a calculated one from the Materials Project"}, "ground_state": {"method": "r²SCAN", "program": "dft", "energy_above_hull_meV_per_atom": 0, "magnetic_order": "none"}, "notes_on_the_results": {"notes": ["The holes are so heavy that they may hop rather than move in bands, which the calculation assumes.", "The bands are r²SCAN's, corrected by a fit to HSE06's own levels at 29 k-points. Near the edges the fit misses a point that is left out of it by about 2 meV, on average.", "The bands have a gap of 3.72 eV, against a gap of 3.01 eV in r²SCAN with spin–orbit coupling.", "Within 0.3 eV of their top, the valence bands have maxima at P (2 valleys), at Γ (one valley, 0.02 eV lower) and at P (2 valleys, 0.03 eV lower). Valleys with a barrier of under 15 meV between them count as one.", "The highest power factor is sought among the dopings of 10¹⁷ to 10²¹ per cm³ that give the coefficient the carriers' own sign, and leave the Fermi level within 0.5 eV of the gap. At 600 and 900 K it is still rising at one of those limits."]}, "run_times": {"this_property": ["r²SCAN+SOC single point with band energies, 4 runs (23 atoms, 3×3×3 k-mesh): from 14 s (bands at 4 k-points) to 40 s (bands at 36 k-points) on 16 vCPUs (AMD EPYC), summing to 86 s.", "Gaussian-process model of a hybrid's correction to the bands, 3 runs: 1 to 2 s each on 4 vCPUs (Intel Xeon), summing to 4 s.", "HSE06+SOC single point with band energies, 5 runs (23 atoms, 3×3×3 k-mesh, light settings): from 91 s (bands at 4 k-points) to 2.5 min (bands at 6 k-points) on 32 vCPUs, summing to 9.8 min.", "BoltzTraP2, band interpolation and Boltzmann transport (23 atoms, 20 bands, 26 irreducible k-points): 5 s on 4 vCPUs (Intel Xeon).", "BoltzTraP2, band interpolation and search for valleys (23 atoms, 20 bands, 26 irreducible k-points): 2 s on 4 vCPUs (Intel Xeon).", "Together these used 5.6 vCPU-hours."]}}